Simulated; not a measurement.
{"formula": "ScZrC", "space_group": "P2_1/c", "property": "electric field gradients and quadrupole couplings", "method": {"name": "r²SCAN", "program": "dft", "known_error": "In our tests on 74 crystals, 83 quadrupole couplings of various elements lay typically 10% from the measured ones, and within 25% four times in five, though small ones can be far off."}, "notes": ["The gradients are for atoms at rest. Vzz is the tensor's principal value of largest size. A coupling is the size of eQVzz/h, for the isotope's tabulated quadrupole moment Q (Stone, IAEA, INDC(NDS)-0833, 2021)."], "caution": "Some of these results are doubtful; see the notes after them.", "values": {"sites": {"Sc": {"Vzz_1e21_V_per_m2": 0.69, "asymmetry": 0.78, "Vzz_axis": "towards a neighbouring C", "isotope": "45Sc", "quadrupole_coupling_size_MHz": 3.65, "highest_NQR_line_MHz": 0.732}, "Zr": {"Vzz_1e21_V_per_m2": -2.1, "asymmetry": 0.49, "isotope": "91Zr", "quadrupole_coupling_size_MHz": 8.96, "highest_NQR_line_MHz": 2.57}, "C": {"Vzz_1e21_V_per_m2": 0.95, "asymmetry": 0.58}}}, "structure": {"cell": {"a": 5.769, "b": 6.664, "c": 5.775, "beta": 109.44}, "sites": [["Sc", "4e", 0.2318, 0.1235, 0.4996], ["Zr", "4e", 0.2266, 0.6272, 0.4853], ["C", "4e", 0.0042, 0.6241, 0.7437]], "relaxed_in": "r²SCAN", "starting_structure": "a calculated one from the Alexandria database"}, "ground_state": {"method": "r²SCAN", "program": "dft", "energy_above_hull_meV_per_atom": 50, "magnetic_order": "none"}, "notes_on_the_results": {"notes": ["At Zr and C, a coarser mesh of k-points may change the gradient by up to a quarter, or by 0.04 × 10²¹ V/m² where it is small."]}, "run_times": {"this_property": ["r²SCAN single point with electric field gradients, 2 runs (12 atoms): 12 s (432 k-points) and 16 s (880 k-points) on 16 vCPUs."]}}